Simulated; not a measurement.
{"material": "amorphous SiO₂/largely crystalline HfO₂ with an oxide layer of 50% Lu and 50% Yb", "family": "dipole layers between amorphous silica and largely crystalline hafnia", "design": {"dopant": "Lu", "codopant": "Yb", "share": 50}, "added_cations_1e14_per_cm2": {"Lu": 3.63, "Yb": 3.63}, "method": "Learned potentials made this structure. NEP89 quenched the two films, and PET-MAD relaxed them, and then, with every mass set to 25 u, melted the middle of the stack at 5000 K, held it at 3200 K for 4.5 ps, cooled it to 1400 K in 9 ps and then to 100 K, and relaxed it. r²SCAN in VASP at 420 eV (PAW, Γ point, dipole correction) then relaxed it for up to 12 steps, towards 0.12 eV/Å. Atoms tagged 0 stayed where the potentials put them, and those tagged 2 moved as one body. A threshold shift is the vacuum step of a blank, which is the same stack with a layer of HfO₂, less this stack's. The learned potential is poor for open 4f shells, so it melted Lu in place of Yb, and only the DFT relaxation tells the two apart. There Yb is trivalent, with its 4f electrons held in the core, so their levels are left out of the gap. Our DFT code has no PAW file of Eu, Gd or Yb with 4f in the core, so VASP calculated these cells. The undoped ones are our DFT code's.", "check_against_measurements": "This method missed its check: for six elements, differences between mean shifts were 0.32 V off, where 0.25 was allowed and predicting no change gives 0.44. That supports a large change's direction, and not its size. The other quantities are unchecked. No measured shift was compared for Lu. No measured shift was compared for Yb.", "limits": "There is no silicon channel, gate metal or fixed charge, and the layer was put at the interface by hand. The potentials have no explicit long-range electrostatics. PET-MAD's energies favour large dipoles more than r²SCAN's do, so it probably exaggerates differences between layers. The slab's free faces can set its gap. The melt's height is fixed by an assumed volume for each oxide, which the added thickness mostly repeats.", "note": "This is one small glass. Its step scatters from glass to glass by 0.6 to 1.2 V, depending on the layer, so only the mean of many is a prediction. A state's shares are of its weight inside VASP's PAW spheres, and another division would give other shares.", "zero_of_the_shifts": "The blank only adds HfO₂ to HfO₂, which should shift nothing, yet its vacuum step lies 0.26 ± 0.05 V from that of the stack with no layer, for an unknown cause. So the zero of these shifts is unsure by about that much, and those from the blank were mostly more negative than the measured ones.", "threshold_shift_of_all_cells_V": {"mean": -0.288, "standard_error": 0.083, "cells": 128, "mean_from_the_stack_with_no_layer": -0.023}, "r2SCAN": {"vacuum_step_hafnia_less_silica_eV": -1.21, "slab_gap_eV": 3.833, "highest_filled_state_shares": {"Si": 0.0, "O": 0.89, "Hf": 0.03, "Lu": 0.03, "Yb": 0.05}, "lowest_empty_state_shares": {"Si": 0.0, "O": 0.15, "Hf": 0.85, "Lu": 0.0, "Yb": 0.0}, "threshold_shift_V": -0.707, "largest_force_left_eV_per_angstrom": 0.155, "dopants": {"Lu": {"effective_coordination_number": 5.1, "oxygen_bond_angstrom": 2.167, "share_of_its_oxygens_on_Si": 0.11, "share_of_its_oxygens_on_Hf": 0.83}, "Yb": {"effective_coordination_number": 5.07, "oxygen_bond_angstrom": 2.209, "share_of_its_oxygens_on_Si": 0.35, "share_of_its_oxygens_on_Hf": 0.53}}, "Si_O_Si_bridges": 46, "oxygens_on_one_Si": 5, "O_O_bonds": 0}, "structure_from_the_learned_potentials": {"cell_angstrom": [10.5, 10.5, 29.0], "elements": "Si Si O O Si O Si O O O O O Si O O O Si O O O O Si O O Si O O O O O Si O O O O O O Si O O Si O O O Si O O O O O O Si O Si O O O Si O Si Si O Si Si Si Si Si O Si O Si O O O O Hf O Hf O O Hf O O Hf Hf Hf O Hf Hf O Hf O O O O O O O O Hf Hf O O O Hf Hf O Hf O O O O O Hf O O Hf Hf O O O Hf O O O O O Hf O O O Hf Hf O O O O Hf Hf Hf O O O O Lu O O Yb O Lu O Yb O Lu O Yb O O Yb O O Lu O O", "tags": "11101100101010010100111100111001100011101110011100100000011110100000011022212222111112112111122221212221221222112112221111211121112221221121212111111111111111111111", "positions_angstrom": [[9.568, 7.854, 11.63], [0.262, 4.719, 11.759], [9.517, 7.642, 10.03], [8.092, 8.083, 7.834], [0.174, 2.679, 9.197], [0.603, 8.137, 12.224], [3.524, 4.917, 7.859], [3.116, 3.634, 6.915], [2.285, 9.348, 10.635], [4.098, 6.416, 5.368], [4.074, 3.293, 11.446], [0.769, 2.7, 5.938], [1.625, 9.428, 12.132], [2.774, 8.664, 6.338], [2.64, 6.227, 7.5], [7.691, 1.668, 9.763], [5.498, 5.743, 6.0], [0.264, 3.878, 10.303], [1.29, 6.825, 5.412], [4.812, 10.078, 5.932], [4.785, 8.523, 10.266], [4.306, 4.724, 10.642], [9.715, 6.016, 11.838], [4.131, 0.511, 10.98], [6.309, 0.128, 6.126], [5.06, 5.32, 7.506], [7.932, 4.01, 11.003], [4.361, 6.148, 11.43], [3.262, 4.68, 9.425], [6.863, 2.955, 7.569], [2.055, 2.389, 6.895], [5.184, 2.043, 9.331], [2.602, 9.062, 13.354], [10.346, 6.828, 7.753], [1.585, 2.335, 8.453], [8.13, 5.674, 8.847], [1.823, 0.542, 19.345], [7.728, 2.409, 11.201], [6.227, 2.025, 11.855], [6.619, 6.899, 5.944], [9.893, 0.514, 11.35], [10.294, 1.282, 9.97], [8.428, 7.7, 12.822], [3.594, 10.123, 8.367], [2.75, 7.057, 6.107], [5.774, 4.567, 9.94], [6.821, 6.691, 10.81], [7.364, 9.562, 14.36], [6.418, 1.572, 5.366], [9.166, 7.465, 5.512], [8.844, 1.614, 12.09], [3.431, 10.082, 6.76], [10.021, 4.987, 6.001], [7.791, 7.989, 6.226], [2.642, 0.963, 6.396], [6.151, 4.342, 5.392], [6.517, 0.387, 7.711], [5.419, 7.403, 11.288], [9.211, 9.582, 11.366], [3.715, 9.744, 9.978], [4.829, 1.954, 10.898], [9.66, 3.036, 7.922], [7.225, 5.248, 10.135], [9.029, 7.041, 8.673], [10.364, 6.546, 6.142], [6.956, 3.012, 5.936], [6.589, 1.735, 8.596], [8.534, 3.008, 5.539], [9.867, 3.431, 6.347], [0.764, 0.335, 12.268], [7.127, 8.143, 13.668], [7.341, 9.453, 5.673], [5.937, 7.508, 23.627], [8.329, 9.257, 21.62], [3.129, 0.507, 23.575], [7.897, 0.025, 16.004], [5.608, 2.258, 21.816], [9.746, 0.504, 22.105], [5.936, 0.508, 23.628], [3.08, 9.259, 21.618], [8.541, 9.273, 19.278], [8.258, 8.688, 17.221], [10.068, 3.808, 12.938], [8.753, 2.412, 19.382], [5.394, 5.529, 15.0], [7.081, 9.257, 23.205], [9.456, 0.448, 20.037], [5.758, 0.503, 18.402], [4.495, 7.508, 22.101], [1.283, 2.449, 15.569], [3.276, 2.204, 19.453], [0.046, 9.519, 18.185], [6.531, 9.241, 19.167], [5.608, 5.757, 21.815], [3.079, 2.259, 21.618], [0.687, 0.504, 23.631], [3.079, 5.761, 21.618], [5.861, 5.744, 16.934], [8.377, 4.009, 23.579], [3.302, 2.279, 16.082], [1.833, 5.755, 23.206], [5.936, 4.009, 23.629], [0.358, 9.256, 21.818], [7.311, 6.721, 18.956], [7.082, 5.757, 23.206], [1.832, 2.256, 23.206], [9.898, 4.0, 20.028], [7.082, 2.257, 23.206], [0.687, 4.006, 23.634], [3.128, 4.008, 23.574], [2.073, 7.759, 18.951], [2.406, 5.251, 16.961], [8.329, 2.259, 21.621], [0.819, 0.874, 17.381], [4.293, 1.1, 14.738], [3.129, 7.508, 23.577], [9.745, 7.505, 22.106], [4.496, 4.009, 22.101], [2.588, 0.323, 16.595], [4.581, 2.044, 17.771], [6.714, 4.446, 13.851], [8.937, 5.722, 19.4], [0.357, 5.756, 21.819], [4.318, 3.858, 19.958], [3.759, 6.293, 14.353], [9.723, 7.718, 19.988], [0.356, 2.256, 21.821], [1.258, 9.224, 19.803], [2.078, 2.66, 17.917], [7.66, 1.007, 18.182], [0.689, 7.506, 23.63], [1.834, 9.254, 23.205], [9.745, 4.005, 22.106], [10.386, 6.704, 14.792], [8.378, 7.508, 23.58], [8.378, 0.506, 23.578], [4.61, 3.644, 15.329], [3.08, 7.002, 17.397], [4.496, 0.509, 22.103], [6.171, 7.84, 17.547], [5.607, 9.258, 21.815], [4.499, 0.635, 19.981], [8.329, 5.76, 21.621], [7.002, 6.963, 14.778], [5.708, 5.14, 18.96], [10.032, 5.982, 17.783], [1.917, 8.081, 16.076], [3.574, 9.547, 15.24], [5.904, 10.008, 16.715], [9.87, 2.344, 14.516], [4.553, 7.972, 16.322], [1.82, 6.792, 13.76], [4.692, 7.082, 18.802], [5.94, 2.452, 14.148], [9.478, 4.088, 15.512], [10.336, 7.766, 16.597], [10.014, 2.376, 17.881], [9.903, 0.32, 15.901], [8.824, 5.445, 13.962], [5.793, 8.138, 12.69], [1.68, 5.275, 12.24], [0.56, 4.167, 16.98], [7.691, 1.75, 15.046], [7.565, 4.021, 19.061]]}, "structure_after_r2SCAN": {"cell_angstrom": [10.5, 10.5, 29.0], "elements": "Si Si O O Si O Si O O O O O Si O O O Si O O O O Si O O Si O O O O O Si O O O O O O Si O O Si O O O Si O O O O O O Si O Si O O O Si O Si Si O Si Si Si Si Si O Si O Si O O O O Hf O Hf O O Hf O O Hf Hf Hf O Hf Hf O Hf O O O O O O O O Hf Hf O O O Hf Hf O Hf O O O O O Hf O O Hf Hf O O O Hf O O O O O Hf O O O Hf Hf O O O O Hf Hf Hf O O O O Lu O O Yb O Lu O Yb O Lu O Yb O O Yb O O Lu O O", "tags": "11101100101010010100111100111001100011101110011100100000011110100000011022212222111112112111122221212221221222112112221111211121112221221121212111111111111111111111", "positions_angstrom": [[9.562, 7.874, 11.6], [0.312, 4.78, 11.684], [9.511, 7.72, 9.993], [8.092, 8.083, 7.834], [0.178, 2.693, 9.186], [0.594, 8.18, 12.197], [3.524, 4.917, 7.859], [3.116, 3.634, 6.915], [2.238, 9.375, 10.541], [4.098, 6.416, 5.368], [4.06, 3.292, 11.445], [0.769, 2.7, 5.938], [1.611, 9.465, 12.046], [2.774, 8.664, 6.338], [2.64, 6.227, 7.5], [7.698, 1.666, 9.749], [5.498, 5.743, 6.0], [0.293, 3.921, 10.249], [1.29, 6.825, 5.412], [4.812, 10.078, 5.932], [4.767, 8.531, 10.247], [4.288, 4.732, 10.651], [9.753, 6.068, 11.745], [4.119, 0.51, 10.966], [6.309, 0.128, 6.126], [5.06, 5.32, 7.506], [7.94, 4.027, 10.975], [4.363, 6.164, 11.418], [3.26, 4.681, 9.421], [6.863, 2.955, 7.569], [2.055, 2.389, 6.895], [5.179, 2.042, 9.32], [2.656, 9.123, 13.204], [10.346, 6.828, 7.753], [1.585, 2.335, 8.453], [8.13, 5.674, 8.847], [1.879, 0.663, 19.069], [7.734, 2.432, 11.169], [6.231, 2.05, 11.812], [6.619, 6.899, 5.944], [9.872, 0.534, 11.329], [10.276, 1.307, 9.955], [8.402, 7.656, 12.78], [3.594, 10.123, 8.367], [2.75, 7.057, 6.107], [5.76, 4.563, 9.952], [6.806, 6.716, 10.764], [7.46, 9.698, 14.145], [6.418, 1.572, 5.366], [9.166, 7.465, 5.512], [8.85, 1.649, 12.069], [3.431, 10.082, 6.76], [10.021, 4.987, 6.001], [7.791, 7.989, 6.226], [2.642, 0.963, 6.396], [6.151, 4.342, 5.392], [6.517, 0.387, 7.711], [5.412, 7.421, 11.266], [9.177, 9.608, 11.384], [3.702, 9.748, 9.96], [4.814, 1.956, 10.887], [9.66, 3.036, 7.922], [7.206, 5.258, 10.123], [9.029, 7.041, 8.673], [10.364, 6.546, 6.142], [6.956, 3.012, 5.936], [6.589, 1.735, 8.596], [8.534, 3.008, 5.539], [9.867, 3.431, 6.347], [0.763, 0.371, 12.211], [7.141, 8.232, 13.622], [7.341, 9.453, 5.673], [5.947, 7.636, 23.301], [8.34, 9.384, 21.294], [3.14, 0.635, 23.249], [7.935, 0.174, 15.787], [5.618, 2.385, 21.49], [9.757, 0.631, 21.78], [5.947, 0.636, 23.302], [3.09, 9.386, 21.292], [8.577, 9.401, 19.008], [8.323, 8.854, 16.971], [10.085, 3.875, 12.833], [8.728, 2.558, 19.083], [5.402, 5.633, 14.851], [7.091, 9.384, 22.879], [9.437, 0.601, 19.732], [5.768, 0.625, 18.104], [4.505, 7.635, 21.775], [1.285, 2.606, 15.334], [3.306, 2.327, 19.15], [0.09, 9.67, 17.945], [6.579, 9.399, 18.856], [5.618, 5.884, 21.489], [3.089, 2.386, 21.292], [0.698, 0.632, 23.305], [3.089, 5.888, 21.293], [5.619, 5.868, 16.808], [8.388, 4.136, 23.254], [3.279, 2.421, 15.82], [1.843, 5.882, 22.88], [5.947, 4.136, 23.303], [0.368, 9.384, 21.492], [7.362, 6.878, 18.622], [7.092, 5.884, 22.88], [1.843, 2.383, 22.88], [9.902, 4.122, 19.728], [7.092, 2.384, 22.88], [0.697, 4.133, 23.308], [3.138, 4.135, 23.248], [2.048, 7.876, 18.598], [2.359, 5.407, 16.642], [8.339, 2.386, 21.295], [0.832, 1.012, 17.152], [4.309, 1.261, 14.493], [3.139, 7.635, 23.251], [9.755, 7.633, 21.78], [4.506, 4.136, 21.776], [2.569, 0.474, 16.321], [4.552, 2.115, 17.473], [6.736, 4.609, 13.694], [8.943, 5.837, 19.127], [0.367, 5.883, 21.493], [4.351, 3.984, 19.662], [3.831, 6.466, 14.208], [9.742, 7.838, 19.69], [0.367, 2.383, 21.495], [1.33, 9.345, 19.52], [2.082, 2.816, 17.666], [7.633, 1.209, 17.882], [0.699, 7.633, 23.304], [1.844, 9.382, 22.879], [9.755, 4.132, 21.781], [10.406, 6.751, 14.696], [8.388, 7.635, 23.254], [8.389, 0.634, 23.252], [4.604, 3.782, 15.135], [3.178, 7.083, 17.154], [4.507, 0.636, 21.777], [6.243, 7.986, 17.263], [5.618, 9.386, 21.489], [4.536, 0.771, 19.692], [8.339, 5.887, 21.295], [6.954, 7.182, 14.866], [5.721, 5.381, 18.838], [10.061, 6.068, 17.555], [1.992, 8.155, 15.82], [3.63, 9.7, 15.036], [5.954, 10.172, 16.406], [9.871, 2.429, 14.375], [4.569, 8.191, 16.192], [1.854, 6.889, 13.724], [4.724, 7.294, 18.665], [5.955, 2.601, 14.013], [9.46, 4.156, 15.37], [10.449, 7.862, 16.462], [10.031, 2.5, 17.639], [9.933, 0.489, 15.678], [8.863, 5.497, 13.848], [5.804, 8.168, 12.658], [1.723, 5.33, 12.189], [0.567, 4.296, 16.759], [7.701, 1.886, 14.847], [7.554, 4.196, 18.827]]}, "run_times": ["melt and quench of 2 cells with the learned potential PET-MAD, 64 runs (164 atoms): 2,031 to 5,452 s each on 4 vCPUs (AMD EPYC, Intel Xeon).", "r²SCAN relaxation in VASP, 128 runs (164 atoms): 2,058 to 8,592 s each on 16 vCPUs (AMD EPYC, Intel Xeon).", "HSE06 single point in VASP, 4 runs (164 atoms): 1,301 to 2,022 s each on 16 vCPUs (AMD EPYC, Intel Xeon)."]}